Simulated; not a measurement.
{"formula": "Ta4GeC2", "space_group": "Cmcm", "property": "orbital make-up of the electronic states", "method": {"name": "r²SCAN, with Löwdin's projections of the states", "program": "our DFT code", "known_error": "In our tests on 61 crystals, our DFT code and VASP agreed within 0.05 eV on a centre and 1 point on a share nine times in ten, but another choice of orbitals often changes a share by 10 to 60% of itself, and typically moves a centre by 0.1 eV, or by 0.3 for an early metal's d and 0.7 for a metal's p."}, "notes": ["Our DFT code projects the states on free atoms' orbitals, made orthogonal by Löwdin's method, and our own script averages over energy, so counts and shares are approximate.", "A shell's centre is the mean energy of the middle 80% of its filled states, over all its element's atoms, and its marks are the means around their 10% and 90% points. Its count includes its share of the bonds, so a formally empty shell has one too.", "Energies are from the Fermi level, and states are counted down to −17 eV. A shell may have gaps between its marks, so its centre is a mean and needn't be a level. Weight in a distant band can pull a mark far out, and the centre too.", "Densities of states are of both spins, and are converged to about 5%, except beside narrow peaks and in dips. Those at the Fermi level are averaged over about 0.1 eV, so beside a steep edge they take in its tail.", "The rest of the states lies in shells that aren't named, such as most elements' outer s, or in no orbital, as between the atoms. Most metals' empty p shells aren't projected on, so their neighbours' counts and shares take in part of that weight.", "These states are calculated without spin–orbit coupling, which would split Ta 5d."], "values": {"filled_shells": {"Ta 5d": {"electrons_per_atom": 3.9, "centre_eV": -3.76, "lower_mark_eV": null, "upper_mark_eV": -0.9}, "Ge 4s": {"electrons_per_atom": 1.3, "centre_eV": -10.44, "lower_mark_eV": -11.3, "upper_mark_eV": -6.8}, "Ge 4p": {"electrons_per_atom": 3.0, "centre_eV": -4.45, "lower_mark_eV": -7.0, "upper_mark_eV": -2.3}, "C 2p": {"electrons_per_atom": 3.3, "centre_eV": -5.1, "lower_mark_eV": -7.0, "upper_mark_eV": -3.2}}, "states_at_the_fermi_level_per_eV_per_atom": 0.34, "mean_states_per_eV_per_atom_in_ranges_from_the_fermi_level": {"−1.5 to 0 eV": 0.31, "−0.3 to 0 eV": 0.25, "0 to 0.3 eV": 0.4, "0 to 1.5 eV": 0.49}, "shares_at_the_fermi_level_percent": {"Ta 5d": 83, "C 2p": 7, "Ge 4p": 4, "the rest": 5}, "states_at_the_fermi_level_per_eV_per_atom_of_its_element": {"Ta 5d": 0.5, "Ge 4s": 0.011, "Ge 4p": 0.11, "C 2p": 0.085}}, "structure": {"cell": {"a": 3.313, "b": 10.501, "c": 11.032}, "sites": [["Ta", "4a", 0, 0, 0], ["Ta", "4c", 0, 0.4202, 0.25], ["Ta", "8f", 0, 0.2647, 0.6089], ["Ge", "4c", 0, 0.1059, 0.25], ["C", "8f", 0, 0.3632, 0.062]], "relaxed_in": "r²SCAN", "starting_structure": "a calculated one from the Alexandria database"}, "ground_state": {"method": "r²SCAN", "program": "our DFT code", "energy_above_hull_meV_per_atom": 61, "magnetic_order": "none"}, "notes_on_the_results": {"notes": ["Part of Ta 5d lies far down, among the s bands, which pull its lower mark down to −8.8 eV, so that isn't given as a value.", "Within 1.5 eV of the Fermi level the density of states, per eV and atom and averaged over about 0.1 eV, is highest (0.59) at +1.00 eV. Within 1.5 eV of the Fermi level it is lowest (0.22) at −1.25 eV."]}, "run_times": {"this_property": ["Our DFT code, r²SCAN single point with density of states (14 atoms, 484 k-points, 2,646-point k-mesh for the density of states): 47 s on 16 vCPUs (AMD EPYC)."]}}